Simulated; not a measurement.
{"formula": "K2Mg(CO3)2", "space_group": "R-3m", "property": "the bulk modulus, at the volume where the RPA's energy is least", "method": {"name": "the RPA on the bulk modulus, starting from the crystal as relaxed in r²SCAN", "program": "VASP 6.6.1; our DFT code", "in_general": "Exact exchange plus correlation in the random-phase approximation (RPA), on r²SCAN's orbitals (usually PBEsol's with Na), at five volumes, without vibrations. The ground state's method gives the curve's shape. Against measurements listed by Goldzak et al. (2022) and Levämäki et al. (2014), it missed on average by 2% for seven simple insulators, 4% for ten nonmagnetic transition metals and 7% for five soft metals. r²SCAN missed by 3, 8 and 6%. VASP gives the exchange and correlation energies, or our DFT code for a soft metal, and the other repeats them only in a separate check. Our own scripts choose the cells, combine and extrapolate the runs, and fit the curve.", "caveats": ["The error is judged from the energies' scatter and their changes with the settings, and from the error of the volume, on which a modulus depends steeply. It leaves out the RPA's own error."]}, "notes": ["VASP calculated the energy by the RPA, with exact exchange, on r²SCAN's orbitals, at 10.84, 11.39, 11.98, 12.59 and 13.24 Å³ per atom. The cell's shape changes as it does under a slight pressure in r²SCAN. At each volume, r²SCAN relaxed the atoms.", "The error is judged from the energies' scatter and their changes with the settings, and from the error of the volume, on which a modulus depends steeply. It leaves out the RPA's own error. The calculations went as far as 27 k-points, with reduced cutoffs on the finest mesh."], "caution": "Some of these results are doubtful; see the notes after them.", "values": {"bulk_modulus_by_the_RPA_in_GPa": null}, "structure": {"cell": {"a": 5.154, "c": 17.184}, "sites": [["K", "6c", 0, 0, 0.2103], ["Mg", "3a", 0, 0, 0], ["C", "6c", 0, 0, 0.404], ["O", "18h", 0.1443, 0.8557, 0.5947]], "relaxed_in": "r²SCAN", "starting_structure": "a calculated one from the Materials Project"}, "notes_on_the_results": {"notes": ["Bulk modulus by the RPA: 60 ± 14 GPa, at zero pressure and without vibrations. That is at 11.90 Å³ per atom, where its energy is least.", "This result is too unsure to count as a result, since its error is over 15% of the modulus.", "From the same cells r²SCAN gives 55 GPa, at its own 11.98 Å³ per atom. The two methods' own moduli differ by no more than the error, so this doesn't settle which is the larger.", "Both methods' values here are for a cell whose shape is free, which is Reuss's bound. This crystal yields unevenly, so in r²SCAN Hill's mean, which a ground state's stiffness gives, is about 16% higher. That difference comes from the definition, and not from the method.", "At those volumes the RPA's energy lies 22, 4, 0, 6 and 20 meV per atom above the lowest of them, and r²SCAN's figures are 23, 5, 0, 5 and 17.", "r²SCAN's curve is scaled and tilted to fit the RPA's energies, which scatter about it by 0.3 meV per atom. The symmetry is kept, so nothing here tests whether the crystal is stable."]}, "run_times": {"this_calculation": ["Our DFT code, r²SCAN relaxation in a fixed cell, 9 runs (11 atoms, 320 k-points): from 7 s (6 steps) to 16 s (2 steps) on 16 vCPUs, summing to 82 s."]}}